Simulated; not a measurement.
{"formula": "C4H12Cl4FeN", "space_group": "Pma2", "property": "relaxed structure and formation energy", "method": {"name": "r²SCAN+rVV10", "program": "dft", "known_error": "On molecular and organic crystals with hydrogen in our tests, none with a Hubbard U, it put 14 formation energies 0.1 eV per atom below their measured enthalpies, and made volumes 5% too small, on average. Its competing phases and elements may have used any of our builds. Put on one zero, their energies agreed within 0.13 meV per atom in nine of ten, but about one magnetic run in fifty ended in another state."}, "notes": ["The hull is built from a list of measured and predicted phases of these elements, in the same method. Most of those were relaxed by a learned potential and then loosely by DFT, which in a few left the potential's cell as it was.", "In our tests the cohesive energies of 22 transition metals missed by 0.4 eV per atom on average, and a compound carries its elements' errors in proportion.", "The formation energy leaves out zero-point energy, which matters with so much hydrogen.", "The cohesive energy is relative to free atoms, and not to free molecules.", "An organic compound can lie far above the hull and still keep, since its bonds change only over high barriers.", "The groups are judged by their atoms' distances, and leave out bonds to metals.", "A label such as H1 counts that element's sites, in the structure's order.", "The formation energy is relative to N₂ molecules, H₂ molecules, ferromagnetic bcc Fe, graphite and Cl₂ molecules.", "Another structure of this formula may hold other molecules, as an isomer does, and then isn't a form of the same compound.", "Without a U, the gap in r²SCAN+rVV10 of a compound with moments on an open d shell can be several times too narrow.", "r²SCAN+rVV10 can choose the wrong magnetic order, or give one to a crystal that really has none."], "values": {"formation_energy_eV_per_atom": -0.457, "energy_above_hull_meV_per_atom": 70, "cohesive_energy_eV_per_atom": 3.81, "band_gap_eV": 2.26, "gap_is_direct": false, "least_direct_gap_eV": 2.35, "density_g_per_cm3": 1.65, "volume_Å3_per_atom": 12.4, "magnetic_order": "antiferromagnetic", "kind_of_order_is_decided_in_this_method": true, "net_moment_μB_per_formula_unit": 0.0, "covalent_groups_of_non_metals_per_formula_unit": {"C4H12N": 1}, "dimensions_of_bonding": 0, "is_polar": true, "nearest_neighbours_Å": {"H–C": 1.09, "N–C": 1.49, "Fe–Cl": 2.19}, "neighbours": {"N": "4 C at 1.49 Å", "H1, H2, H3, H4, H5 and H6": "1 C at 1.09 Å", "Fe": "4 Cl (3 at 2.19 and 1 at 2.21 Å) [FeCl₄ tetrahedron]", "C1 and C2": "3 H at 1.09 Å and 1 N at 1.49 Å", "Cl1, Cl2 and Cl3": "1 Fe at 2.19 to 2.21 Å"}, "lowest_mixture_of_other_formulas": [{"formula": "CH4", "space_group": "I-43m", "share_of_atoms": 0.455, "formation_energy_eV_per_atom": -0.258, "structure_is_from": "the Materials Project"}, {"formula": "NH4FeCl4", "space_group": "I4_1/a", "share_of_atoms": 0.455, "formation_energy_eV_per_atom": -0.904, "structure_is_from": "OQMD"}, {"formula": "C", "share_of_atoms": 0.091}], "energy_above_that_mixture_meV_per_atom": 70}, "measured": ["Measured at 295 K: a = 14.275 Å, b = 6.447 Å and c = 6.453 Å (Binns et al., Acta Crystallographica B, 2017; COD 2311720). The relaxed volume is 8.1% smaller. In the measured cell, the relaxed fractional coordinates put every atom but H within 0.20 Å of its measured place, and every H within 0.26 Å. A measured place of H is often rough, above all where it was found with X-rays, which hardly see H and put it too near the atom that it is bonded to.", "Measured: volume 13.50 Å³/atom (295 K, diffraction)."], "structure": {"cell": {"a": 13.862, "b": 6.359, "c": 6.191}, "sites": [["N", "2a", 0, 0, 0.0065], ["H", "4d", 0.035, 0.2227, 0.2472], ["H", "4d", 0.0465, 0.6862, 0.0426], ["H", "4d", 0.0634, 0.1886, 0.7644], ["H", "4d", 0.088, 0.8623, 0.2454], ["H", "4d", 0.1041, 0.9213, 0.7709], ["H", "4d", 0.1437, 0.1037, 0.9717], ["Fe", "2c", 0.25, 0.4296, 0.4133], ["C", "4d", 0.0266, 0.8176, 0.1462], ["C", "4d", 0.0841, 0.0575, 0.8674], ["Cl", "2c", 0.25, 0.0816, 0.4257], ["Cl", "2c", 0.25, 0.5212, 0.0725], ["Cl", "4d", 0.1193, 0.5498, 0.5693]], "relaxed_in": "r²SCAN+rVV10", "before_relaxation": {"source": "a measured one from the Crystallography Open Database", "space_group": "Pma2", "cell": {"a": 14.275, "b": 6.447, "c": 6.453}, "sites": [["N", "2a", 0, 0, 0], ["H", "4d", 0.0252, 0.2142, 0.2125], ["H", "4d", 0.0441, 0.712, 0.0426], ["H", "4d", 0.0598, 0.1714, 0.7855], ["H", "4d", 0.0777, 0.8633, 0.2142], ["H", "4d", 0.0944, 0.9433, 0.7855], ["H", "4d", 0.1291, 0.096, 0.9547], ["Fe", "2c", 0.25, 0.4218, 0.4139], ["C", "4d", 0.0264, 0.8251, 0.1289], ["C", "4d", 0.0776, 0.058, 0.8701], ["Cl", "2c", 0.25, 0.0843, 0.4486], ["Cl", "2c", 0.25, 0.4951, 0.0842], ["Cl", "4d", 0.1228, 0.5424, 0.5529]]}}, "notes_on_the_results": {"notes": ["DFT reaches this structure both by itself and after a learned potential has taken the relaxation's first steps. No distortion of lower symmetry was looked for, except any that an order of spins or orbitals brings, so the crystal may be unstable against one.", "Its volume ends 8% smaller than in the measured structure from which it began. The calculation leaves out thermal and zero-point expansion.", "The strongest bonds, judged by their lengths, form separate C₄H₁₂N and FeCl₄ groups, and the shortest contact between those is H–Cl at 2.68 Å. Between atoms other than H it is Cl–Cl at 3.37 Å.", "Another structure of this formula, in space group Pbcm, lies 1 meV per atom below the crystal, which counts as a tie, and its volume is about 2% larger.", "The band gap is indirect, from the zone-boundary point k = (0.5, 0, 0) to the zone-boundary point k = (0.5, 0.5, 0.5). The least direct gap lies at the zone-boundary point k = (0, 0.5, 0). Here k is in the reciprocal axes of the conventional cell."]}, "run_times": {"relaxation_and_ground_state": ["The learned potential PET-OMat, first guess at the structure, which DFT may not use (44 atoms): 25 s on 4 vCPUs (AMD EPYC).", "r²SCAN+rVV10 single point, 18 runs (spin-polarised): from 10 s (44 atoms, 16 k-points, light settings) to 28 s (88 atoms, 8 k-points, light settings) on 16 vCPUs, summing to 4.9 min.", "r²SCAN+rVV10 single point (44 atoms, 18 k-points, light settings): 18 s on 4 vCPUs (AMD EPYC).", "r²SCAN+rVV10 relaxation, 5 runs (44 atoms, spin-polarised): from 15 s (18 k-points, 2 steps) to 49 s (72 k-points, 4 steps) on 16 vCPUs (AMD EPYC), summing to 2.7 min.", "r²SCAN+rVV10 single point with band energies, 2 runs (44 atoms, 72 k-points, spin-polarised): 49 s (bands at 39 k-points) and 56 s (bands at 63 k-points) on 16 vCPUs (AMD EPYC).", "Together these used 2.5 vCPU-hours."]}}